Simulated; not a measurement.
{"material": "amorphous Al₀.₈B₀.₂O₁.₅ on AlGaAs₂", "family": "amorphous insulators on silicon, germanium and other cubic channels", "design": {"channel": "AlGaAs2", "host": "Al", "guest": "B", "share": 0.2, "nitrogen": 0}, "what": "one periodic stack of amorphous Al₀.₈B₀.₂O₁.₅ and AlGaAs₂(001), with two interfaces", "formula": "Al75Ga24As40B13O108", "method": "A stack is periodic, with two abrupt interfaces on AlGaAs₂(001), and has no native oxide, interlayer, hydrogen or fixed charge. Both of the channel's faces end in Al and Ga. The insulator has just enough extra anions to take the electrons of the faces' cut bonds. The channel is an unstrained, ordered cell of eight atoms, and not a random alloy. The insulator was melted and quenched between the faces by the learned potential PET-MAD, with every mass set to 25 u, under restraints that keep the channel whole, its back bonds free of anions, the anions apart and the film unpolarised. Then r²SCAN relaxed it for up to about eight steps at one k-point, with the channel's inner planes held, and lined up the two sides by the potentials at their atoms. The insulator's edges are medians over 6 cells of the glass alone, which PET-MAD quenched and r²SCAN relaxed. They are from PBE0 with 1/ε∞ of exact exchange, in one snapshot of PET-MAD's zero-point and 300 K vibrations. The channel's edges are HSE06's at r²SCAN's lattice, with the valence edge raised as spin–orbit coupling raises r²SCAN's. The code is our DFT code, but for the channel's lattice and spin–orbit shift and the glass's ε∞, which are VASP's.", "check_against_measurements": {"summary": "This method failed its check, against internal photoemission from one group on 12 channels and photoemission from seven groups on silicon. Between channels, a change in the insulator's conduction edge over the channel's valence edge was 0.68 eV off (root mean square), where 0.5 was allowed and predicting no change gives 0.70. A change of insulator was 0.69 eV off for electrons, against 0.64, and 0.87 for holes, against 0.92. Without silica, both were about twice as far off as predicting no change. Against internal photoemission, the conduction edges of insulators other than silica lay 0.5 eV too low on silicon, on average, and 0.5 eV too high on germanium. Barriers for holes were 0.7 eV too high on average, and Al₂O₃'s and HfO₂'s on silicon 0.9 to 2.3 eV too high. Nine of the alloy channels weren't compared, SiGe among them. The channel's gap, which the barrier for electrons subtracts, is unchecked, as are the density, the permittivity and the bonds.", "properties": {}}, "caveats": ["The potential feels no long-range field, and it sets where the ions near the interface end up, and so the interface's dipole. Melting eight pairs again in r²SCAN moved their mean barriers by up to 0.7 eV, and the standard errors leave that out.", "A stack has a gap if r²SCAN gives it over 0.3 eV at its one k-point. The others are averaged in, and the mean is unsound if they are the majority.", "By our own rule, a cell is partly crystallised if its cations' strongest Bragg peak is over half a perfect crystal's. Glassy ones have 0.15 to 0.4 of it, and some lie between.", "The hybrid's gaps of these glasses can miss those of real films by about 2 eV either way. Silica's is 9.9 eV against a measured 8.9 (Afanas'ev and Stesmans, 2000)."], "this_stack": {"electron_barrier_ev": 2.081, "hole_barrier_ev": 3.865, "r2scan_gap_at_one_k_point_ev": 1.997}, "mean_of_all_stacks": {"electron_barrier_ev": 1.812, "hole_barrier_ev": 4.135, "percent_with_a_gap": 100.0}, "partly_crystallised": false, "strongest_bragg_peak_of_the_cations": 0.223, "mean_atom_of_the_channel_faces": {"bonds_to_insulator_anions": 2.062, "bonds_to_insulator_cations": 0.438, "bonds_along_the_face": 0.0, "share_with_under_four_bonds": 0.0}, "largest_force_left_ev_angstrom": 0.058, "quench_ps": 13.8, "structure_from_learned_potential": {"lattice_angstrom": [[11.347, 0.0, 0.0], [0.0, 11.347, 0.0], [0.0, 0.0, 32.935]], "sites_fractional": [["Al", 0.0108, 0.9944, 0.4412], ["Ga", 0.2382, 0.2158, 0.43], ["Al", 0.0358, 0.5448, 0.4293], ["Ga", 0.2506, 0.7495, 0.413], ["Al", 0.5773, 0.0194, 0.4395], ["Ga", 0.7546, 0.2392, 0.4249], ["Al", 0.5427, 0.5221, 0.4451], ["Ga", 0.7482, 0.7376, 0.4264], ["As", 0.1312, 0.3761, 0.3912], ["As", 0.3945, 0.1121, 0.3938], ["As", 0.121, 0.8911, 0.3828], ["As", 0.3967, 0.6148, 0.3896], ["As", 0.6277, 0.3845, 0.3921], ["As", 0.8933, 0.1215, 0.386], ["As", 0.6408, 0.8845, 0.3854], ["As", 0.8856, 0.6298, 0.3842], ["Al", 0.006, 0.2566, 0.3452], ["Ga", 0.2602, 0.0071, 0.3446], ["Al", 0.0038, 0.7589, 0.3422], ["Ga", 0.2566, 0.4985, 0.3463], ["Al", 0.5, 0.2522, 0.3478], ["Ga", 0.7622, 0.0087, 0.343], ["Al", 0.506, 0.7544, 0.3456], ["Ga", 0.7523, 0.5011, 0.3449], ["As", 0.1246, 0.125, 0.3015], ["As", 0.3754, 0.375, 0.3015], ["As", 0.1246, 0.625, 0.3015], ["As", 0.3754, 0.875, 0.3015], ["As", 0.6246, 0.125, 0.3015], ["As", 0.8754, 0.375, 0.3015], ["As", 0.6246, 0.625, 0.3015], ["As", 0.8754, 0.875, 0.3015], ["Al", 0.0, 0.0, 0.2584], ["Ga", 0.25, 0.25, 0.2584], ["Al", 0.0, 0.5, 0.2584], ["Ga", 0.25, 0.75, 0.2584], ["Al", 0.5, 0.0, 0.2584], ["Ga", 0.75, 0.25, 0.2584], ["Al", 0.5, 0.5, 0.2584], ["Ga", 0.75, 0.75, 0.2584], ["As", 0.1246, 0.375, 0.2153], ["As", 0.3754, 0.125, 0.2153], ["As", 0.1246, 0.875, 0.2153], ["As", 0.3754, 0.625, 0.2153], ["As", 0.6246, 0.375, 0.2153], ["As", 0.8754, 0.125, 0.2153], ["As", 0.6246, 0.875, 0.2153], ["As", 0.8754, 0.625, 0.2153], ["Al", 0.0, 0.25, 0.1723], ["Ga", 0.25, 0.0, 0.1723], ["Al", 0.0, 0.75, 0.1723], ["Ga", 0.25, 0.5, 0.1723], ["Al", 0.5, 0.25, 0.1723], ["Ga", 0.75, 0.0, 0.1723], ["Al", 0.5, 0.75, 0.1723], ["Ga", 0.75, 0.5, 0.1723], ["As", 0.1246, 0.125, 0.1292], ["As", 0.3754, 0.375, 0.1292], ["As", 0.1246, 0.625, 0.1292], ["As", 0.3754, 0.875, 0.1292], ["As", 0.6246, 0.125, 0.1292], ["As", 0.8754, 0.375, 0.1292], ["As", 0.6246, 0.625, 0.1292], ["As", 0.8754, 0.875, 0.1292], ["Al", 0.997, 0.0021, 0.0873], ["Ga", 0.2472, 0.2517, 0.0882], ["Al", 0.0013, 0.5022, 0.0862], ["Ga", 0.2447, 0.7513, 0.0854], ["Al", 0.5066, 0.9964, 0.0863], ["Ga", 0.7422, 0.2529, 0.0867], ["Al", 0.4962, 0.5086, 0.0864], ["Ga", 0.7432, 0.7518, 0.0853], ["As", 0.1191, 0.3685, 0.0437], ["As", 0.386, 0.1352, 0.0501], ["As", 0.1118, 0.8738, 0.0432], ["As", 0.3744, 0.6334, 0.0399], ["As", 0.615, 0.3805, 0.0447], ["As", 0.8701, 0.1262, 0.0455], ["As", 0.6127, 0.8642, 0.0375], ["As", 0.8805, 0.636, 0.0446], ["Al", 0.9743, 0.259, 1.0], ["Ga", 0.2607, 0.9998, 0.0156], ["Al", 0.9844, 0.7618, 0.9936], ["Ga", 0.2663, 0.4778, 0.006], ["Al", 0.4743, 0.2736, 0.0], ["Ga", 0.7687, 0.9795, 0.0056], ["Al", 0.4484, 0.7783, 0.9881], ["Ga", 0.7689, 0.4857, 0.0105], ["O", 0.8201, 0.3053, 0.9074], ["O", 0.2979, 0.3389, 0.7803], ["Al", 0.2327, 0.3634, 0.5153], ["Al", 0.7081, 0.0376, 0.6386], ["O", 0.6487, 0.6017, 0.7031], ["Al", 0.1198, 0.9371, 0.6233], ["O", 0.2607, 0.9112, 0.6063], ["Al", 0.7983, 0.8989, 0.9289], ["O", 0.017, 0.4827, 0.928], ["O", 0.7636, 0.7934, 0.483], ["O", 0.4494, 0.5321, 0.6479], ["O", 0.9392, 0.512, 0.4665], ["Al", 0.8868, 0.8753, 0.5008], ["Al", 0.3442, 0.6809, 0.8253], ["O", 0.8226, 0.9115, 0.7923], ["O", 0.4499, 0.135, 0.8049], ["O", 0.6513, 0.3546, 0.5617], ["O", 0.0283, 0.7521, 0.7812], ["Al", 0.7248, 0.7386, 0.6993], ["Al", 0.1455, 0.1406, 0.9326], ["O", 0.0664, 0.6563, 0.9664], ["B", 0.0564, 0.0232, 0.7027], ["Al", 0.8922, 0.8925, 0.8404], ["B", 0.3389, 0.0024, 0.6053], ["O", 0.2317, 0.7769, 0.8274], ["O", 0.2706, 0.8307, 0.4644], ["O", 0.2405, 0.6722, 0.642], ["Al", 0.5701, 0.9812, 0.7021], ["O", 0.8397, 0.5241, 0.8861], ["O", 0.7411, 0.7818, 0.5851], ["O", 0.757, 0.1073, 0.5476], ["B", 0.5753, 0.6859, 0.8005], ["O", 0.013, 0.5628, 0.6517], ["Al", 0.7749, 0.4386, 0.5764], ["O", 0.7125, 0.0093, 0.9525], ["Al", 0.8665, 0.7499, 0.7841], ["O", 0.8757, 0.4997, 0.7044], ["Al", 0.9452, 0.4185, 0.6649], ["O", 0.7504, 0.7645, 0.9179], ["B", 0.6545, 0.4666, 0.8075], ["Al", 0.3922, 0.6513, 0.6234], ["O", 0.2504, 0.5614, 0.7234], ["O", 0.0675, 0.7215, 0.7015], ["B", 0.5321, 0.058, 0.7944], ["O", 0.2513, 0.0904, 0.9688], ["O", 0.4591, 0.9761, 0.6043], ["O", 0.0874, 0.5613, 0.5771], ["O", 0.8814, 0.4074, 0.6154], ["O", 0.412, 0.6362, 0.8736], ["O", 0.4807, 0.452, 0.733], ["B", 0.506, 0.8884, 0.6286], ["O", 0.7224, 0.4484, 0.7759], ["Al", 0.7341, 0.48, 0.7228], ["O", 0.8904, 0.8762, 0.974], ["Al", 0.5105, 0.3622, 0.5315], ["O", 0.4712, 0.7778, 0.6343], ["O", 0.6759, 0.7456, 0.7928], ["O", 0.1083, 0.3143, 0.5925], ["O", 0.3029, 0.1174, 0.6069], ["O", 0.8347, 0.7456, 0.6602], ["O", 0.0805, 0.3267, 0.4979], ["O", 0.9787, 0.1084, 0.6926], ["Al", 0.0957, 0.6578, 0.6207], ["O", 0.2156, 0.2696, 0.9116], ["O", 0.4722, 0.0001, 0.9223], ["O", 0.7202, 0.5746, 0.5862], ["O", 0.1387, 0.7099, 0.5314], ["B", 0.2857, 0.4188, 0.8129], ["Al", 0.3891, 0.8918, 0.4918], ["B", 0.4875, 0.6608, 0.906], ["Al", 0.8638, 0.433, 0.9361], ["O", 0.1487, 0.9891, 0.6757], ["O", 0.4337, 0.4059, 0.8958], ["O", 0.2143, 0.5087, 0.95], ["O", 0.9107, 0.8973, 0.5523], ["Al", 0.2207, 0.6838, 0.6962], ["Al", 0.3635, 0.1744, 0.523], ["O", 0.9583, 0.1351, 0.5283], ["O", 0.613, 0.9211, 0.6477], ["O", 0.5636, 0.204, 0.9677], ["Al", 0.1535, 0.2735, 0.8609], ["O", 0.2056, 0.1514, 0.8284], ["O", 0.8743, 0.0078, 0.4714], ["O", 0.1374, 0.6542, 0.4431], ["O", 0.049, 0.3093, 0.6805], ["Al", 0.5366, 0.4953, 0.6867], ["Al", 0.3073, 0.1696, 0.7856], ["O", 0.6154, 0.0006, 0.8215], ["O", 0.2113, 0.0094, 0.9022], ["O", 0.113, 0.1079, 0.456], ["O", 0.6153, 0.658, 0.4521], ["Al", 0.934, 0.6481, 0.6908], ["O", 0.8032, 0.191, 0.8422], ["Al", 0.9233, 0.2366, 0.8734], ["Al", 0.0976, 0.8216, 0.7411], ["Al", 0.7406, 0.6194, 0.9118], ["B", 0.9672, 0.2244, 0.6843], ["B", 0.0986, 0.5548, 0.9476], ["O", 0.0407, 0.9613, 0.7368], ["O", 0.6735, 0.1263, 0.459], ["B", 0.6924, 0.6818, 0.5737], ["O", 0.5403, 0.9056, 0.4734], ["O", 0.3651, 0.3664, 0.9785], ["O", 0.6638, 0.8629, 0.7219], ["Al", 0.991, 0.5086, 0.8723], ["O", 0.4241, 0.9753, 0.6892], ["O", 0.3341, 0.5285, 0.8033], ["O", 0.3058, 0.2677, 0.4776], ["Al", 0.9118, 0.0448, 0.5707], ["O", 0.3419, 0.8874, 0.9806], ["Al", 0.3429, 0.4733, 0.7487], ["B", 0.1479, 0.5941, 0.5402], ["O", 0.8793, 0.3743, 0.987], ["O", 0.5211, 0.1993, 0.5339], ["Al", 0.8672, 0.8283, 0.611], ["Al", 0.139, 0.0297, 0.8557], ["O", 0.0553, 0.0608, 0.5985], ["O", 0.8415, 0.7016, 0.7348], ["O", 0.0229, 0.1809, 0.9598], ["O", 0.3639, 0.0265, 0.5103], ["Al", 0.2876, 0.9726, 0.7102], ["O", 0.6311, 0.1562, 0.8879], ["O", 0.2676, 0.08, 0.747], ["Al", 0.1404, 0.7617, 0.4826], ["Al", 0.0877, 0.1722, 0.5039], ["O", 0.6321, 0.3951, 0.843], ["Al", 0.008, 0.4191, 0.5818], ["O", 0.6011, 0.6949, 0.5429], ["Al", 0.0813, 0.7471, 0.8322], ["Al", 0.7033, 0.2436, 0.6707], ["O", 0.0225, 0.8573, 0.4739], ["O", 0.0302, 0.8043, 0.618], ["O", 0.407, 0.6355, 0.5708], ["O", 0.6541, 0.3812, 0.6877], ["O", 0.8377, 0.2736, 0.4747], ["Al", 0.585, 0.0919, 0.9348], ["O", 0.2493, 0.8211, 0.7246], ["O", 0.7546, 0.5311, 0.9563], ["O", 0.4416, 0.7515, 0.5105], ["Al", 0.6053, 0.7675, 0.4916], ["O", 0.5815, 0.5649, 0.8154], ["O", 0.0118, 0.3554, 0.8574], ["O", 0.5915, 0.5948, 0.8985], ["Al", 0.7135, 0.0652, 0.8548], ["O", 0.4692, 0.7345, 0.7998], ["O", 0.8924, 0.7399, 0.8381], ["O", 0.3615, 0.3402, 0.5453], ["O", 0.2037, 0.5134, 0.5184], ["O", 0.0849, 0.6144, 0.8585], ["Al", 0.1667, 0.1745, 0.5902], ["O", 0.6743, 0.0987, 0.6888], ["O", 0.5243, 0.4548, 0.4906], ["O", 0.2052, 0.1745, 0.5378], ["Al", 0.511, 0.4983, 0.8646], ["Al", 0.7025, 0.2848, 0.872], ["O", 0.0449, 0.9131, 0.845], ["O", 0.8969, 0.4201, 0.5427], ["Al", 0.6714, 0.9006, 0.7755], ["B", 0.4737, 0.689, 0.5442], ["O", 0.8531, 0.2685, 0.6788], ["O", 0.0461, 0.1444, 0.8801], ["O", 0.8155, 0.9695, 0.8791], ["Al", 0.9354, 0.3845, 0.4926], ["O", 0.8405, 0.9868, 0.619], ["Al", 0.3308, 0.9867, 0.9367], ["O", 0.6731, 0.1821, 0.6197], ["O", 0.5613, 0.0125, 0.7575], ["Al", 0.6439, 0.1966, 0.5665], ["Al", 0.8128, 0.1311, 0.497], ["O", 0.2368, 0.3957, 0.8479], ["Al", 0.3123, 0.3856, 0.9261], ["O", 0.4681, 0.7173, 0.9406]]}, "structure_after_r2scan": {"lattice_angstrom": [[11.347, 0.0, 0.0], [0.0, 11.347, 0.0], [0.0, 0.0, 32.935]], "sites_fractional": [["Al", 0.0014, 0.9871, 0.4394], ["Ga", 0.2322, 0.2124, 0.4311], ["Al", 0.0313, 0.538, 0.4277], ["Ga", 0.2462, 0.7435, 0.412], ["Al", 0.567, 0.0128, 0.4377], ["Ga", 0.7463, 0.2334, 0.4235], ["Al", 0.5337, 0.5161, 0.4436], ["Ga", 0.7434, 0.7315, 0.4259], ["As", 0.1298, 0.3713, 0.3908], ["As", 0.3899, 0.1105, 0.394], ["As", 0.1181, 0.8863, 0.3822], ["As", 0.3927, 0.6117, 0.389], ["As", 0.6241, 0.3807, 0.3913], ["As", 0.8883, 0.1181, 0.3856], ["As", 0.6383, 0.8792, 0.3848], ["As", 0.882, 0.6271, 0.3836], ["Al", 0.0034, 0.2537, 0.345], ["Ga", 0.2577, 0.005, 0.3447], ["Al", 0.0005, 0.7554, 0.3417], ["Ga", 0.2534, 0.4957, 0.346], ["Al", 0.4975, 0.2495, 0.3476], ["Ga", 0.7587, 0.005, 0.3426], ["Al", 0.5034, 0.7516, 0.3453], ["Ga", 0.75, 0.4984, 0.3446], ["As", 0.1246, 0.125, 0.3015], ["As", 0.3754, 0.375, 0.3015], ["As", 0.1246, 0.625, 0.3015], ["As", 0.3754, 0.875, 0.3015], ["As", 0.6246, 0.125, 0.3015], ["As", 0.8754, 0.375, 0.3015], ["As", 0.6246, 0.625, 0.3015], ["As", 0.8754, 0.875, 0.3015], ["Al", 0.0, 0.0, 0.2584], ["Ga", 0.25, 0.25, 0.2584], ["Al", 0.0, 0.5, 0.2584], ["Ga", 0.25, 0.75, 0.2584], ["Al", 0.5, 0.0, 0.2584], ["Ga", 0.75, 0.25, 0.2584], ["Al", 0.5, 0.5, 0.2584], ["Ga", 0.75, 0.75, 0.2584], ["As", 0.1246, 0.375, 0.2153], ["As", 0.3754, 0.125, 0.2153], ["As", 0.1246, 0.875, 0.2153], ["As", 0.3754, 0.625, 0.2153], ["As", 0.6246, 0.375, 0.2153], ["As", 0.8754, 0.125, 0.2153], ["As", 0.6246, 0.875, 0.2153], ["As", 0.8754, 0.625, 0.2153], ["Al", 0.0, 0.25, 0.1723], ["Ga", 0.25, 0.0, 0.1723], ["Al", 0.0, 0.75, 0.1723], ["Ga", 0.25, 0.5, 0.1723], ["Al", 0.5, 0.25, 0.1723], ["Ga", 0.75, 0.0, 0.1723], ["Al", 0.5, 0.75, 0.1723], ["Ga", 0.75, 0.5, 0.1723], ["As", 0.1246, 0.125, 0.1292], ["As", 0.3754, 0.375, 0.1292], ["As", 0.1246, 0.625, 0.1292], ["As", 0.3754, 0.875, 0.1292], ["As", 0.6246, 0.125, 0.1292], ["As", 0.8754, 0.375, 0.1292], ["As", 0.6246, 0.625, 0.1292], ["As", 0.8754, 0.875, 0.1292], ["Al", 0.9968, 0.0014, 0.0868], ["Ga", 0.2464, 0.2522, 0.0884], ["Al", 0.0007, 0.5025, 0.086], ["Ga", 0.2442, 0.7515, 0.0854], ["Al", 0.506, 0.9966, 0.0865], ["Ga", 0.7416, 0.253, 0.087], ["Al", 0.4963, 0.5077, 0.086], ["Ga", 0.7441, 0.7511, 0.0857], ["As", 0.1165, 0.3669, 0.043], ["As", 0.3844, 0.1352, 0.0498], ["As", 0.11, 0.8718, 0.0419], ["As", 0.3725, 0.6322, 0.0393], ["As", 0.6132, 0.3778, 0.0437], ["As", 0.8671, 0.1249, 0.0451], ["As", 0.6101, 0.8621, 0.0375], ["As", 0.8795, 0.6356, 0.0437], ["Al", 0.9706, 0.2574, 0.9998], ["Ga", 0.2596, 0.9991, 0.0155], ["Al", 0.9805, 0.7614, 0.9923], ["Ga", 0.2619, 0.4782, 0.0055], ["Al", 0.4692, 0.2728, 0.9994], ["Ga", 0.7633, 0.9796, 0.0054], ["Al", 0.4464, 0.7784, 0.9886], ["Ga", 0.7666, 0.4853, 0.0101], ["O", 0.8137, 0.3043, 0.907], ["O", 0.2849, 0.3422, 0.7809], ["Al", 0.21, 0.3509, 0.5232], ["Al", 0.6936, 0.0395, 0.6383], ["O", 0.6356, 0.6035, 0.7032], ["Al", 0.1022, 0.9427, 0.6238], ["O", 0.2417, 0.914, 0.6061], ["Al", 0.7908, 0.8983, 0.9287], ["O", 0.0128, 0.4809, 0.9263], ["O", 0.7564, 0.7856, 0.4826], ["O", 0.435, 0.5353, 0.6491], ["O", 0.9316, 0.5015, 0.4633], ["Al", 0.8785, 0.8701, 0.5], ["Al", 0.3319, 0.682, 0.8278], ["O", 0.8108, 0.91, 0.7921], ["O", 0.4378, 0.1385, 0.8039], ["O", 0.6409, 0.3534, 0.5596], ["O", 0.0195, 0.7536, 0.7801], ["Al", 0.7114, 0.7401, 0.6996], ["Al", 0.142, 0.1387, 0.9337], ["O", 0.0602, 0.6573, 0.9633], ["B", 0.0402, 0.0279, 0.7029], ["Al", 0.8807, 0.8918, 0.8407], ["B", 0.3211, 0.0045, 0.6063], ["O", 0.2207, 0.7802, 0.8286], ["O", 0.2641, 0.826, 0.4631], ["O", 0.226, 0.6733, 0.6422], ["Al", 0.5559, 0.9832, 0.7021], ["O", 0.8338, 0.5221, 0.8848], ["O", 0.7246, 0.7821, 0.5855], ["O", 0.7454, 0.1043, 0.5463], ["B", 0.5614, 0.6863, 0.8009], ["O", 0.9967, 0.5662, 0.6507], ["Al", 0.7668, 0.4355, 0.5733], ["O", 0.7028, 0.0066, 0.952], ["Al", 0.8581, 0.7515, 0.7836], ["O", 0.8613, 0.5002, 0.7029], ["Al", 0.929, 0.4222, 0.6624], ["O", 0.7497, 0.7638, 0.9145], ["B", 0.6449, 0.468, 0.8076], ["Al", 0.3784, 0.6535, 0.6239], ["O", 0.2389, 0.566, 0.7244], ["O", 0.0544, 0.7231, 0.7009], ["B", 0.5196, 0.0606, 0.7941], ["O", 0.2511, 0.0903, 0.9684], ["O", 0.4412, 0.9781, 0.6045], ["O", 0.0724, 0.5674, 0.5772], ["O", 0.8762, 0.4035, 0.6119], ["O", 0.4061, 0.6376, 0.8747], ["O", 0.4681, 0.4575, 0.7348], ["B", 0.4883, 0.8917, 0.6295], ["O", 0.7118, 0.4506, 0.7756], ["Al", 0.7206, 0.4813, 0.7227], ["O", 0.8843, 0.8751, 0.9728], ["Al", 0.4961, 0.3575, 0.5301], ["O", 0.4526, 0.7817, 0.6357], ["O", 0.6608, 0.7469, 0.7926], ["O", 0.1136, 0.3229, 0.5792], ["O", 0.285, 0.1194, 0.609], ["O", 0.82, 0.7472, 0.6603], ["O", 0.0692, 0.314, 0.4958], ["O", 0.963, 0.1144, 0.6933], ["Al", 0.0813, 0.6628, 0.6209], ["O", 0.2086, 0.2675, 0.9117], ["O", 0.465, 0.9981, 0.9193], ["O", 0.7216, 0.5738, 0.5846], ["O", 0.1357, 0.707, 0.53], ["B", 0.2734, 0.4202, 0.8143], ["Al", 0.3829, 0.8844, 0.4909], ["B", 0.4847, 0.6615, 0.9066], ["Al", 0.8597, 0.4317, 0.9356], ["O", 0.1324, 0.9947, 0.6758], ["O", 0.4259, 0.4044, 0.895], ["O", 0.2091, 0.5081, 0.9488], ["O", 0.8973, 0.8945, 0.5519], ["Al", 0.2085, 0.6866, 0.6964], ["Al", 0.3538, 0.1672, 0.5213], ["O", 0.9472, 0.1258, 0.5263], ["O", 0.5971, 0.9242, 0.6473], ["O", 0.5543, 0.2029, 0.966], ["Al", 0.1441, 0.2707, 0.8615], ["O", 0.1954, 0.15, 0.8283], ["O", 0.8639, 0.0001, 0.4694], ["O", 0.1313, 0.6492, 0.4416], ["O", 0.0342, 0.3092, 0.673], ["Al", 0.5211, 0.4983, 0.688], ["Al", 0.294, 0.1729, 0.7857], ["O", 0.6044, 0.004, 0.8207], ["O", 0.2036, 0.0076, 0.9024], ["O", 0.1052, 0.0991, 0.4541], ["O", 0.6096, 0.6506, 0.4504], ["Al", 0.9202, 0.6501, 0.6905], ["O", 0.7929, 0.1917, 0.8414], ["Al", 0.9143, 0.2344, 0.8725], ["Al", 0.0841, 0.8253, 0.7401], ["Al", 0.7371, 0.6181, 0.9112], ["B", 0.9513, 0.2272, 0.681], ["B", 0.0937, 0.5539, 0.9462], ["O", 0.0236, 0.9637, 0.7364], ["O", 0.6649, 0.119, 0.4567], ["B", 0.6842, 0.6793, 0.5731], ["O", 0.5321, 0.8958, 0.4709], ["O", 0.3599, 0.3662, 0.9779], ["O", 0.6504, 0.8649, 0.7217], ["Al", 0.9846, 0.5049, 0.871], ["O", 0.4098, 0.9795, 0.6888], ["O", 0.321, 0.5307, 0.805], ["O", 0.2929, 0.2612, 0.4795], ["Al", 0.8965, 0.0431, 0.5695], ["O", 0.3393, 0.8864, 0.9799], ["Al", 0.3304, 0.4787, 0.7507], ["B", 0.1372, 0.5922, 0.5403], ["O", 0.8766, 0.3735, 0.9861], ["O", 0.5119, 0.1959, 0.5317], ["Al", 0.8515, 0.8292, 0.6109], ["Al", 0.1292, 0.0279, 0.8564], ["O", 0.0382, 0.0677, 0.5988], ["O", 0.8292, 0.7022, 0.7347], ["O", 0.0181, 0.1772, 0.9598], ["O", 0.3606, 0.0189, 0.5099], ["Al", 0.2734, 0.9778, 0.71], ["O", 0.6217, 0.1571, 0.8875], ["O", 0.2535, 0.0866, 0.746], ["Al", 0.1334, 0.7572, 0.481], ["Al", 0.0779, 0.1606, 0.5021], ["O", 0.625, 0.3957, 0.8428], ["Al", 0.0001, 0.423, 0.5783], ["O", 0.5936, 0.6865, 0.5419], ["Al", 0.0699, 0.7468, 0.8317], ["Al", 0.6865, 0.2463, 0.67], ["O", 0.0136, 0.851, 0.4727], ["O", 0.0148, 0.8086, 0.6181], ["O", 0.3992, 0.6359, 0.5717], ["O", 0.6384, 0.3836, 0.6876], ["O", 0.8271, 0.2665, 0.4733], ["Al", 0.576, 0.0894, 0.9341], ["O", 0.235, 0.8263, 0.7235], ["O", 0.7522, 0.5315, 0.9555], ["O", 0.4343, 0.7443, 0.5098], ["Al", 0.5979, 0.7592, 0.4902], ["O", 0.5702, 0.5649, 0.8154], ["O", 0.0029, 0.352, 0.8559], ["O", 0.587, 0.5937, 0.8982], ["Al", 0.7031, 0.0667, 0.8546], ["O", 0.4544, 0.733, 0.8003], ["O", 0.885, 0.7395, 0.837], ["O", 0.3505, 0.331, 0.5467], ["O", 0.1848, 0.5033, 0.5202], ["O", 0.0767, 0.6093, 0.8547], ["Al", 0.1543, 0.1745, 0.5883], ["O", 0.6589, 0.1017, 0.6882], ["O", 0.5119, 0.4491, 0.489], ["O", 0.1942, 0.1572, 0.5368], ["Al", 0.5033, 0.4989, 0.8651], ["Al", 0.6941, 0.2855, 0.8725], ["O", 0.0332, 0.9129, 0.8449], ["O", 0.8885, 0.4191, 0.5397], ["Al", 0.6589, 0.9016, 0.7756], ["B", 0.4663, 0.6844, 0.5441], ["O", 0.8372, 0.2722, 0.6768], ["O", 0.0367, 0.1428, 0.8798], ["O", 0.804, 0.9702, 0.8785], ["Al", 0.9272, 0.3757, 0.4903], ["O", 0.825, 0.9871, 0.6182], ["Al", 0.3257, 0.9844, 0.9362], ["O", 0.6599, 0.1835, 0.6185], ["O", 0.5473, 0.0133, 0.7571], ["Al", 0.633, 0.1954, 0.5648], ["Al", 0.8015, 0.1235, 0.4951], ["O", 0.2261, 0.3946, 0.8492], ["Al", 0.3056, 0.3838, 0.9261], ["O", 0.4691, 0.7196, 0.9408]]}, "definitions": "The barrier for holes is the channel's valence edge less the insulator's, and that for electrons is the insulator's conduction edge less the channel's. By our own rule, the glass's valence edge passes over one filled level for every 20 anions, which in oxides usually puts it 0.2 to 0.7 eV under the highest, and with nitrogen can put it further. Its conduction edge passes over up to as many empty levels that are spread over fewer than ten atoms.", "run_times": ["r²SCAN and HSE06 on the channel's crystal in our DFT code (8 atoms): 41 s on 16 vCPUs (AMD EPYC).", "melt, quench and vibrations of the glass with PET-MAD, 6 runs (125 atoms): 2,218 to 2,417 s each on 4 vCPUs (AMD EPYC).", "r²SCAN relaxation of the glass in our DFT code, 6 runs (125 atoms): 104 to 280 s each on 16 vCPUs (AMD EPYC).", "levels of the glass in our DFT code, once with HSE06 and twice with dielectric-dependent PBE0, 6 runs (125 atoms): 142 to 406 s each on 16 vCPUs (AMD EPYC, Intel Xeon).", "melt and quench of the insulator on the channel with PET-MAD, 10 runs (260 atoms): 678 to 2,804 s each on 16 vCPUs (AMD EPYC, Intel Xeon).", "r²SCAN relaxation of the stack in our DFT code, 10 runs (260 atoms): 197 to 382 s each on 16 vCPUs (AMD EPYC, Intel Xeon)."]}